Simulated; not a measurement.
{"title": "CH₃F breaking its C–F bond, on bare InAs(110)", "sort": "an etchant's dissociation", "process": "chemical etching, by neutral molecules or atoms in a vacuum, with no ions, light or solvent", "equation": "the surface + CH₃F(g) → CH₃ (on 1 As) + F (on 1 In)", "notation": "A star marks an atom that is bound to the rest of the solid, a dot a dangling bond, and (g) one molecule or atom in the gas.", "surface": "bare InAs(110).", "molecules": ["CH₃F, fluoromethane"], "series": [{"series": "A molecule breaks one of its bonds on a bare surface (the surface: bare InAs(110))", "what_changes": "the etchant", "here": "CH₃F"}, {"series": "A molecule breaks one of its bonds on a bare surface (the etchant: CH₃F)", "what_changes": "the surface and its site", "here": "bare InAs(110)"}], "method": {"slab": "The slab was cut from the bulk crystal, with 5 atomic layers and a bare, relaxed back. The lowest 2 are held. For this record DFT relaxed all but the 24 held atoms of the slab's 60 (In₃₀As₃₀), in a periodic cell of 12.90 by 12.16 Å at 90° (1.57 nm²) that is 25 Å high. The cell's sides and the held atoms' places were set beforehand, with our DFT code, another plane-wave PAW code.", "dft": "Plane-wave PAW DFT in VASP 6.6.1, with a cutoff of 500 eV, a 2×2 mesh of k-points shifted from Γ by 0.5 and 0.5 of a step, Gaussian smearing of 0.01 eV and a dipole correction. Each gas is one molecule in a box, at the same cutoff. The PAW datasets are VASP's As_GW, As_d, C_GW_new, F_GW_new, H_GW and In_d, whose projectors are applied in real space on slabs. Of an element's two, the one with the d shell as valence is for its atoms in the bonds that the search named, those that leave, those bound to N, O or F before the step, and a gas's. Structures were converged on r²SCAN+rVV10's own forces, to 0.03 eV/Å unless a doubt says otherwise, by our optimiser, in which a learned potential only chooses the next point. Each energy is then a single point from a fresh start, with its total moment held at a whole number. Where a closed shell on a slab had orbitals that polarise easily, or a narrow gap, a start with opposed moments was tried too, and a triplet if that won, if the gap was narrow or, in r²SCAN+rVV10, if one atom had filled and empty levels close together. A molecule with a small gap was tried at other total moments. Other methods began from r²SCAN+rVV10's moments, and on a slab kept an open shell's total. The lowest state is given, and that search can miss a lower one. The values in HSE06-D3(BJ), rev-vdW-DF2 and RPBE are such single points on r²SCAN+rVV10's structures, and not those methods' own minima or saddles. RPBE has no dispersion term, so can put a state that dispersion binds, as it does a large adsorbed molecule, far too high. Short launches in RPBE start each run, seed its spins, and print the charges of r²SCAN+rVV10's orbitals, which they then hold still. Their energies and forces, of which VASP can warn, aren't used. HSE06's exact exchange is on VASP's coarser grid (PRECFOCK = Fast), which by an estimate puts about 1% of such cases off by 0.02 to 0.05 eV, or over 10% of a small value.", "search": "Paths were searched with the potential PET-MAD (PET-MAD-S 1.6, learned from r²SCAN without spin), with D3(BJ) added. From 3 choices of reacting atoms it relaxed 112 poses with the bonds half made, tried to climb from 18 of them to saddles, and drove the bonds from 10 other starts, and found 28 paths, repeats included. The choices were of these sorts: with only F drawn to In; with F drawn to In and C to As; with F drawn to In and C to In. 5 of the lowest paths were then tried in DFT. The record gives one that runs downhill from the gas if there is one, and otherwise the lowest, preferring those without side reactions. Each saddle has a negative curvature in DFT, and was followed down on both sides. A lower path, or another reaction altogether, may exist. Any barrier between the gas and the path's start wasn't searched for in DFT. Beside those counts, a second search from 39 new starts, with another learned potential, offered DFT two further paths. The path that is given came from it. The lowest product was sought from poses of the whole gas, and then by 200 relaxations in another learned potential, with the fragments set down at random sites or as in like cases' products. DFT relaxed 3 of the forms that those searches gave. The times that are listed leave out those searches' runs on the potentials.", "zero_point_terms": "They are harmonic, from the vibrations of 9 atoms at and around the reacting bonds, with all the others held. DFT's are from central differences of 0.03 Å, which soften the turning of an X–H, so that a free H₂'s or HF's reads up to about 200i cm⁻¹. "}, "known_errors": ["This sort of step hasn't been checked against measurements. Where 17 saddles from the same search were set against experiments, mostly for small molecules on silicon and metals, r²SCAN+rVV10's energy from the gas was off by 0.38 eV on average (70% of their mean size), and too low in 16. These checks, and any counts of repeated searches, are from calculations in our DFT code, another code. The quickest 26 of 28 steps that were searched afresh in both codes had the same sort of outcome, though in one a search found only a part of the path. Their r²SCAN+rVV10 barriers and other energies differed by a mean 0.018 eV (under 2%), and by at most 0.05 eV but for two reaction energies (0.13 and 0.28 eV), whose searches probably found different products. The other 2 weren't compared.", "In a random 44 steps with a whole barrier, a harder search from another seed moved that by a mean 0.04 eV (3%), and lowered no highest saddle by over 0.05 eV, but in two it found only a barrier 0.3 or 0.5 eV (5 or 48%) higher. Of eight with a partial or stray path, it lowered one by 1.05 eV (75% of those barriers' mean). Of 11 with no barrier, it gave a saddle in one. ", "Energies are electronic ones, extrapolated to no smearing, with no zero-point, thermal or entropy terms and no spin–orbit coupling. They hold for this slab and coverage, and the slab's size wasn't varied for this case.", "The usual search tries only some starts, at nearby pairs of sites, so for a dissociation it can miss a much easier route, such as an attack from another side or by a farther atom."], "reacting_bonds": {"mechanism_searched": "One C–F bond parts. The halves were drawn towards open atoms of the surface, but are free to end anywhere, or to part further.", "site_and_mechanism": "with only F drawn to In", "bonds_to_break": ["F65–C61"], "pairs_that_the_search_drew_together": ["In49–F65"]}, "outcome": "One saddle was found on the path. The lowest product found with no other bond of the gas parted is another form of CH₃ (on 1 As) + F (on 1 In).", "values": [{"quantity": "barrier", "definition": "The energy of the saddle less that of the path's start.", "eV": {"r²SCAN+rVV10": 0.67, "HSE06-D3(BJ)": 0.85, "rev-vdW-DF2": 0.64, "RPBE": 0.87}, "agreement": "The slab's 3 methods with dispersion span 0.21 eV, or 31% of r²SCAN+rVV10's value.", "zero_point_term_to_add_eV": {"r²SCAN+rVV10": -0.04}}, {"quantity": "saddle's energy from the gas", "definition": "The energy of the saddle less that of the reactants apart. It's negative where the saddle lies below the gas's level.", "eV": {"r²SCAN+rVV10": 0.22, "HSE06-D3(BJ)": 0.45, "rev-vdW-DF2": 0.29, "RPBE": 0.87}, "agreement": "The slab's 3 methods with dispersion agree on the sign, and span 0.23 eV, or 105% of r²SCAN+rVV10's value. RPBE, without dispersion, has the same sign as r²SCAN+rVV10.", "zero_point_term_to_add_eV": {"r²SCAN+rVV10": -0.01}}, {"quantity": "reverse barrier", "definition": "The energy of the saddle less that of the path's end.", "eV": {"r²SCAN+rVV10": 1.47, "HSE06-D3(BJ)": 1.63, "rev-vdW-DF2": 1.4, "RPBE": 1.58}, "agreement": "The slab's 3 methods with dispersion span 0.23 eV, or 16% of r²SCAN+rVV10's value.", "zero_point_term_to_add_eV": {"r²SCAN+rVV10": 0.0}}, {"quantity": "adsorption energy", "definition": "The energy of the path's start less that of the reactants apart. It's negative where the gas binds, before it reacts. Only places near the reacting sites were searched.", "eV": {"r²SCAN+rVV10": -0.45, "HSE06-D3(BJ)": -0.4, "rev-vdW-DF2": -0.35, "RPBE": 0.0}, "agreement": "The slab's 3 methods with dispersion agree on the sign, and span 0.10 eV, or 22% of r²SCAN+rVV10's value.", "zero_point_term_to_add_eV": {"r²SCAN+rVV10": 0.02}}, {"quantity": "reaction energy", "definition": "The energy of the path's end less that of the reactants apart. It's negative where the step releases energy. The product is the minimum in which this path ends, and may not be the lowest.", "eV": {"r²SCAN+rVV10": -1.25, "HSE06-D3(BJ)": -1.17, "rev-vdW-DF2": -1.11, "RPBE": -0.71}, "agreement": "The slab's 3 methods with dispersion agree on the sign, and span 0.14 eV, or 11% of r²SCAN+rVV10's value. RPBE, without dispersion, has the same sign as r²SCAN+rVV10.", "zero_point_term_to_add_eV": {"r²SCAN+rVV10": -0.02}}, {"quantity": "reaction energy to the lowest product found", "definition": "The energy of the same bond's splitting, to the lowest product of a separate search over sites and conformers, which a learned potential proposed and DFT relaxed. No path to that product was calculated. This case's series take this value. In it C61 is bonded to H64, H63, H62 and As55; F65 is bonded to In49.", "eV": {"r²SCAN+rVV10": -1.32, "HSE06-D3(BJ)": -1.27, "rev-vdW-DF2": -1.17, "RPBE": -0.83}, "agreement": "The slab's 3 methods with dispersion agree on the sign, and span 0.15 eV, or 11% of r²SCAN+rVV10's value. RPBE, without dispersion, has the same sign as r²SCAN+rVV10."}], "rate_constants": {"about": "log₁₀ of rates in s⁻¹ over one saddle at one site, by harmonic transition-state theory. Each takes its method's energies, and r²SCAN+rVV10's quantum vibrations of the atoms that the zero-point terms cover, with those under 50 cm⁻¹ raised to that. The spread is that of the methods with dispersion. It isn't the whole error, since tunnelling, other paths, anharmonic motion and the other atoms' entropy are left out. None is given where a barrier is too low for the theory, or from a molecule that the method binds by under 3kT. They haven't been checked against measurements, and aren't rates of growth or etching.", "tables": [{"of": "From the gas over the saddle. It's for a free site and an ideal gas at 1 Torr, and holds while adsorbed molecules mostly desorb again. None is given where they would mostly fill the site.", "rates": [{"celsius": 25, "log10_per_second": {"r²SCAN+rVV10": -2.2, "HSE06-D3(BJ)": -6.2, "rev-vdW-DF2": -3.5, "RPBE": -13.2}, "spread_in_decades": 4.0}, {"celsius": 250, "log10_per_second": {"r²SCAN+rVV10": -0.5, "HSE06-D3(BJ)": -2.7, "rev-vdW-DF2": -1.2, "RPBE": -6.8}, "spread_in_decades": 2.2}, {"celsius": 600, "log10_per_second": {"r²SCAN+rVV10": 0.7, "HSE06-D3(BJ)": -0.7, "rev-vdW-DF2": 0.3, "RPBE": -3.1}, "spread_in_decades": 1.4}]}, {"of": "From the path's start over the saddle. The molecule can desorb instead, so this doesn't rank gases by how readily they react.", "rates": [{"celsius": 25, "log10_per_second": {"r²SCAN+rVV10": 0.2, "HSE06-D3(BJ)": -2.8, "rev-vdW-DF2": 0.8, "RPBE": null}, "spread_in_decades": 3.6}, {"celsius": 250, "log10_per_second": {"r²SCAN+rVV10": 4.8, "HSE06-D3(BJ)": 3.0, "rev-vdW-DF2": 5.1, "RPBE": null}, "spread_in_decades": 2.1}, {"celsius": 600, "log10_per_second": {"r²SCAN+rVV10": 7.3, "HSE06-D3(BJ)": 6.2, "rev-vdW-DF2": 7.4, "RPBE": null}, "spread_in_decades": 1.2}]}, {"of": "Backwards from the path's end over the saddle. ", "rates": [{"celsius": 25, "log10_per_second": {"r²SCAN+rVV10": -12.8, "HSE06-D3(BJ)": -15.5, "rev-vdW-DF2": -11.7, "RPBE": -14.7}, "spread_in_decades": 3.8}, {"celsius": 250, "log10_per_second": {"r²SCAN+rVV10": -2.1, "HSE06-D3(BJ)": -3.6, "rev-vdW-DF2": -1.4, "RPBE": -3.1}, "spread_in_decades": 2.2}, {"celsius": 600, "log10_per_second": {"r²SCAN+rVV10": 3.7, "HSE06-D3(BJ)": 2.8, "rev-vdW-DF2": 4.1, "RPBE": 3.0}, "spread_in_decades": 1.3}]}]}, "states": {"about": "All of these are r²SCAN+rVV10's, unless a key names another method. An atom's number is its place in the cell, and a bonded neighbour is any atom within about 1.3 times the sum of the covalent radii, which at a saddle can be a mere contact. Energies count from the surface before the step, with any arriving gas far away. An imaginary wavenumber is from DFT's curvature along a direction that the optimiser's model gave, so its size is roughly a lower limit. Stiff vibrations are the harmonic ones above 1300 cm⁻¹, of the atoms around the reacting bonds alone. A slab's gap and edges are those of the whole thin slab at its k-points, surface states and underside included, so they aren't the material's own. Those points omit Γ, so they can overstate even the slab's gap, and serve only to compare states. Where a molecule has no bound empty level, its LUMO is a state of its box. The dipole is the whole cell's, and is positive where its positive end is on top. Bader's charges are from VASP's smooth valence density, in basins that critic2 found, and in tests lay up to 0.23 e from those of our DFT code (about 6% of Si's, and 10% of H's). ", "in_order": [{"state": "the surface before the step", "is": "a minimum", "bonded_neighbours_Å": {"In49": "As43 2.60, As55 2.61, As59 2.61"}, "bader_charges_e": {"In49": 0.72}, "gap_eV": {"r²SCAN+rVV10": 1.68, "HSE06-D3(BJ)": 1.99}, "band_edges_from_the_vacuum_eV": {"r²SCAN+rVV10": {"highest_filled": -5.4, "lowest_empty": -3.72}, "HSE06-D3(BJ)": {"highest_filled": -5.54, "lowest_empty": -3.55}}, "dipole_e_Å": 0.0}, {"state": "the arriving gas", "is": "a molecule of CH₃F", "lengths_Å": {"F65–C61": 1.39}, "stiff_vibrations_per_cm": [1467, 1481, 1483, 3018, 3108, 3110], "bonded_neighbours_Å": {"C61": "H64 1.09, H62 1.09, H63 1.09, F65 1.39", "F65": "C61 1.39"}, "bader_charges_e": {"C61": 0.56, "F65": -0.67}, "homo_lumo_gap_eV": {"r²SCAN+rVV10": 8.3, "HSE06-D3(BJ)": 9.04}}, {"state": "the path's start", "is": "a minimum", "energy_eV": -0.45, "lengths_Å": {"F65–C61": 1.42, "In49–F65": 2.46}, "stiff_vibrations_per_cm": [1457, 1462, 1465, 3044, 3150, 3161], "bonded_neighbours_Å": {"In49": "F65 2.46, As43 2.61, As55 2.62, As59 2.62", "C61": "H64 1.09, H63 1.09, H62 1.09, F65 1.42", "F65": "C61 1.42, In49 2.46"}, "bader_charges_e": {"In49": 0.83, "C61": 0.54, "F65": -0.69, "sum over the atoms from the gas": -0.02}, "gap_eV": {"r²SCAN+rVV10": 1.69, "HSE06-D3(BJ)": 2.0}, "dipole_e_Å": 0.34}, {"state": "the saddle", "is": "a saddle", "energy_eV": 0.22, "lengths_Å": {"F65–C61": 1.84, "In49–F65": 2.16}, "imaginary_wavenumber_per_cm": 480, "stiff_vibrations_per_cm": [1352, 1386, 3103, 3303, 3310], "bonded_neighbours_Å": {"In49": "F65 2.16, As55 2.62, As59 2.64, As43 2.67", "C61": "H64 1.08, H62 1.08, H63 1.08", "F65": "In49 2.16"}, "bader_charges_e": {"In49": 0.97, "C61": 0.06, "F65": -0.66, "sum over the atoms from the gas": -0.28}, "gap_eV": {"r²SCAN+rVV10": 1.69, "HSE06-D3(BJ)": 2.01}, "dipole_e_Å": 0.0}, {"state": "the path's end", "is": "a minimum", "energy_eV": -1.25, "lengths_Å": {"F65–C61": 3.13, "In49–F65": 2.02}, "stiff_vibrations_per_cm": [1441, 1461, 3000, 3105, 3137], "bonded_neighbours_Å": {"In49": "F65 2.02, As55 2.65, As59 2.66, As43 2.66", "C61": "H63 1.09, H62 1.09, H64 1.09, As60 1.97", "F65": "In49 2.02"}, "bader_charges_e": {"In49": 1.07, "C61": -0.27, "F65": -0.77, "sum over the atoms from the gas": -0.88}, "gap_eV": {"r²SCAN+rVV10": 1.66, "HSE06-D3(BJ)": 2.0}, "dipole_e_Å": -0.11, "other_bonds_since_the_reactants": "As60–C61 formed"}]}, "structures": {"about": "Positions in Å of the reacting groups and the atoms that hold them, with the vacuum along +z. The minima and saddles are r²SCAN+rVV10's. The slab is periodic in its plane, so two bonded atoms may be printed a cell apart.", "the path's start": "As43 4.30 -1.54 12.70; In49 4.31 0.38 14.47; As55 6.45 1.72 15.13; As59 2.15 1.71 15.14; As60 2.15 -4.37 15.12; C61 3.31 -1.35 17.32; H62 2.37 -1.47 16.78; H63 3.30 -0.47 17.96; H64 3.54 -2.26 17.89; F65 4.35 -1.19 16.37", "the saddle": "As43 4.29 -1.48 12.77; In49 4.30 0.36 14.71; As55 6.47 1.76 15.16; As59 2.12 1.77 15.15; As60 2.17 -4.51 15.00; C61 3.19 -2.41 16.07; H62 2.38 -1.86 15.63; H63 3.10 -2.75 17.09; H64 4.01 -2.76 15.47; F65 4.14 -0.89 16.46", "the path's end": "As43 4.32 -1.47 12.73; In49 4.32 0.21 14.80; As55 6.45 1.74 15.17; As59 2.17 1.74 15.18; As60 2.14 -4.65 14.75; C61 2.05 -3.41 16.28; H62 1.09 -2.89 16.22; H63 2.09 -3.99 17.20; H64 2.88 -2.70 16.23; F65 4.30 -1.24 16.20"}, "run_times": ["search for the step's paths with the learned potential PET-MAD and D3(BJ) (65 atoms): 1,229 s on 16 vCPUs (AMD EPYC).", "starts for a second search with the learned potential PET-MAD and D3(BJ) (65 atoms): 176 s on 8 vCPUs (AMD EPYC).", "searches for saddles and their ends with a learned potential, and not DFT (65 atoms): 153 s on one shared H100.", "single points on a second search's paths with the learned potential PET-MAD and D3(BJ) (65 atoms): 36 s on 4 vCPUs (Intel Xeon).", "r²SCAN+rVV10 relaxation in VASP, with the learned potential PET-MAD choosing the steps, 5 runs (60 to 65 atoms): 636 to 2,792 s each on 32 vCPUs (AMD EPYC, Intel Xeon).", "r²SCAN+rVV10 single point in VASP, after a rough start in RPBE, 8 runs (60 to 65 atoms): 1,076 to 2,695 s each on 32 vCPUs (AMD EPYC, Intel Xeon).", "r²SCAN+rVV10 relaxation of a molecule in VASP, with the learned potential PET-MAD choosing the steps (5 atoms): 391 s on 8 vCPUs (AMD EPYC).", "r²SCAN+rVV10 single point of a molecule in VASP, after a rough start in RPBE (5 atoms): 122 s on 8 vCPUs (AMD EPYC).", "r²SCAN+rVV10 search for saddles and their ends in VASP, with the learned potential PET-MAD choosing the steps (65 atoms): 23,509 s on 32 vCPUs (AMD EPYC).", "rev-vdW-DF2 single point in VASP, after a rough start in RPBE, 5 runs (60 to 65 atoms): 805 to 1,010 s each on 32 vCPUs (AMD EPYC, Intel Xeon).", "RPBE single point in VASP, after a rough start in RPBE, 5 runs (60 to 65 atoms): 502 to 763 s each on 32 vCPUs (AMD EPYC, Intel Xeon).", "HSE06-D3(BJ) single point in VASP, after a rough start in RPBE, 5 runs (60 to 65 atoms): 2,736 to 7,645 s each on 32 vCPUs (AMD EPYC).", "rev-vdW-DF2 single point of a molecule in VASP, after a rough start in RPBE (5 atoms): 35 s on 8 vCPUs (AMD EPYC).", "RPBE single point of a molecule in VASP, after a rough start in RPBE (5 atoms): 16 s on 8 vCPUs (AMD EPYC).", "HSE06-D3(BJ) single point of a molecule in VASP, after a rough start in RPBE (5 atoms): 29 s on 8 vCPUs (AMD EPYC).", "r²SCAN+rVV10 force constants by finite differences in VASP, 4 runs (60 to 65 atoms): 5,836 to 12,586 s each on 32 vCPUs (AMD EPYC).", "r²SCAN+rVV10 force constants by finite differences in VASP (5 atoms): 581 s on 8 vCPUs (AMD EPYC)."]}